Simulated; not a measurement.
{"formula": "Zr4O", "space_group": "R-3", "property": "optical response and colour of a metal", "method": {"name": "r²SCAN", "program": "dft", "known_error": "In our tests on 21 metals, its reflectance near 633 nm missed the measured one by 4 percentage points in the median, but by 19 to 28 in copper, TiN and AuAl₂, and in an earlier test by 38 in VN."}, "notes": ["The spectrum is that of independent particles, without local fields or spin–orbit coupling. The free electrons' damping isn't calculated, but taken as 0.1 eV. The transitions between bands are smeared by 0.1 eV, and their lifetimes, which would smooth peaks and dips, are left out.", "A reflectance is a flat surface's at normal incidence, and the colour is that of its mirror reflection in daylight. They and ε are means over polarisations. The film is free-standing and has that mean ε, and the sunlight is AM1.5G. The sphere is far smaller than the wavelength, and a value for a range is a mean over photon energy.", "The lowest plasmon is taken as the first energy at which ε₁ rises through zero with an ε₂ under 2, or under 5 if that zero is sharp. The strongest peak of energy loss can lie far higher. Over 8 eV ε₁ often grazes zero, so the plasmon can be many eV wide, and another zero could have counted. Its energy hasn't been tested against measurement."], "values": {"unscreened_plasma_energy_of_free_electrons_eV": 1.71, "least_unscreened_plasma_energy_over_polarisations_eV": 1.58, "polarisation_of_plasmon_and_onset": "along c", "lowest_plasmon_eV": 9.59, "interband_onset_eV": null, "reflectance_percent": {"450 nm": 52, "550 nm": 56, "633 nm": 57, "650 nm": 57}, "permittivity_at_633_nm": {"ε1": 0.96, "ε2": 24}, "interband_ε2": {"0.5 eV": 59, "0.75 eV": 43, "1 eV": 38, "1.25 eV": 35, "1.5 eV": 31, "2 eV": 24, "3 eV": 16, "5 eV": 7.8}, "colour_CIELAB": {"L*": 80, "a*": -1, "b*": 3, "C*": 3}, "sunlight_absorbed_by_an_opaque_piece_percent": 42, "daylight_through_a_10_nm_film_percent": 20, "width_of_hyperbolic_range_eV": 0.0, "absorption_of_a_small_sphere_in_water_um2_per_um3": {"400 to 700 nm": 13, "700 to 1350 nm": 4.1}, "mean_interband_ε2_from_800_to_2500_nm": 39}, "structure": {"cell": {"a": 5.653, "c": 31.114}, "sites": [["Zr", "18f", 0.0011, 0.3302, 0.2076], ["Zr", "18f", 0.0016, 0.3427, 0.3747], ["O", "3a", 0, 0, 0], ["O", "6c", 0, 0, 0.25]], "relaxed_in": "r²SCAN", "starting_structure": "a calculated one from the Materials Project"}, "ground_state": {"method": "r²SCAN", "program": "dft", "energy_above_hull_meV_per_atom": 0, "magnetic_order": "none"}, "notes_on_the_results": {"notes": ["The free electrons' plasma energy is 1.71 eV (1.6 across c and 1.9 along c). The plasmon is given for light polarised along c, where the crystal conducts best. That polarisation's ε₁ first rises through zero at 0.88 eV, but with an ε₂ of 46 that is too damped to count as a plasmon. The lowest zero that is sharp, or has little loss, is the plasmon at 9.59 eV.", "For light polarised along c, the ε₂ of the transitions between bands is already over 1 at 0.3 eV, the lowest energy that is looked at, so no onset is given. A clear window, in which it stays under 1 just above the plasmon, is looked for only where the plasmon lies under 5 eV.", "At 633 nm, by axis, ε is 4.5 + 24i across c and −6.0 + 25i along c. Depending on the polarisation, it reflects 54% across c and 62% along c, a contrast of 8 points.", "The absorption of a small sphere of it in water has no strong, clear peak between 0.5 and 5 eV, but rises to 66 μm² per μm³ by 5 eV. The sphere's plasmon needs ε₁ near −3.5 and a small ε₂.", "From 1.27 eV to 2.42 eV, ε₁ is negative for one polarisation and positive for another, and that is the widest of several such stretches. But to count as hyperbolic it has to be larger in size than ε₂ in both, and no such range is 0.05 eV wide. Within that stretch it comes nearest at 1.88 eV, where ε is 4.9 + 24i across c and −5.4 + 27i along c."]}, "run_times": {"this_property": ["r²SCAN single point with independent-particle optics (15 atoms, 256 k-points, 143 empty bands): 64 min on 16 vCPUs (AMD EPYC)."]}}